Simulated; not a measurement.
{"property": "formation energy and charge levels of a defect in a 2D semiconductor or insulator", "host": "monolayer SnSe (puckered)", "formula": "SnSe", "defect": "an adatom of Ni", "symbol": "Ni_ad", "series": ["Adatoms on monolayer SnSe, with what is put in changing", "Monolayers with Ni as an adatom, with the host changing"], "method": "Plane-wave PAW DFT in our DFT code, on a free-standing monolayer that repeats only in its plane, with no symmetry and no vibrations. r²SCAN+rVV10 made 116 rough relaxations in a cell of 48 sites at one k-point, from different sites, remade bonds, random moves and net spins, and from the lowest neutral shapes among 120 relaxations in the learned potential PET-MAD and in another. r²SCAN+rVV10 relaxed the lowest few at each charge in the main cell of 100 sites at Γ, and HSE06, which has no dispersion here, relaxed the lowest few of those, and each charge's shape at the next. r²SCAN+rVV10 also tried HSE06's lowest. rev-vdW-DF2 relaxed only r²SCAN+rVV10's lowest, or failing that HSE06's. Each of these three functionals has its own lattice, which is held. Forces were brought under 0.025 eV/Å. The charges from −2 to +2 were tried. The screened hybrid is a single point on HSE06's structure. It is r²SCAN with a share of exact exchange that follows the sheet's calculated screening, from 7% at short range to 100% at long range. Spin–orbit coupling is only in the values that name it, which are single points with any moment along the normal. Each listed charge's lowest state in the main cell was tested by our DFT code's search for lower electronic states. A charged cell is corrected to a lone defect by our own form of the dielectric-slab correction (after Komsa and others, Phys. Rev. X 4, 031044), with r²SCAN+rVV10's static polarisabilities and the far atoms' potentials.", "lab_check_and_known_error": "This kind missed its lab check for levels, sites and ionisation energies, and passed it for the type of doping. The levels were measured by tunnelling in Mo and W dichalcogenides on substrates, while these sheets are free, and are themselves uncertain by 0.1 to 0.35 eV. With spin–orbit shifts added, HSE06's one-electron levels missed 21 measured depths by 0.30 eV on average (14% of the gap, against a mark of 10%), mostly by being shallower, and ordered 87% of clearly different pairs rightly. Its charge transition levels missed 12 by 0.29 eV (15%), the screened hybrid's by 0.27 (14%), and both ordered only 55% rightly. HSE06 had the measured type of doping in 24 of 26 cases, and the site, shape or spin in 10 of 14, some of them measured on thicker crystals, and two hosts' ionisation energies missed by 3% on average. Before doubtful measurements were set aside those were 25 of 29, 10 of 15 and, for three hosts, 6%. No formation energy was checked against a measurement. In r²SCAN+rVV10, and mostly in Mo and W dichalcogenides, a cell about twice as large moved formation energies and levels by 0.02 eV on average (under 1% of the mean energy or gap), though a shallow carrier's can move by 0.2. In that functional VASP repeated 49 formation energies to 0.02 eV on average (0.7% of their mean size), and 99 levels to under 0.01 eV (0.3% of the gap). In 59 cases from across this kind, a search with three times the starts found an HSE06 state that was over 0.1 eV lower (4% of a typical gap) at 10 of 195 charges, by up to 0.85 eV, though at none in a Mo or W dichalcogenide.", "definitions": "A defect counts as named while its guests stay near their sites and no other atom leaves its own by most of a bond. Other defects of the same atoms, such as swaps, weren't searched in full. Charge transition levels are thermodynamic, between the lowest shapes and spins found at each charge, and include the weakly screened energy of charging a sheet in vacuum. Of the band gaps, only the screened hybrid's and G₀W₀'s have that energy too, so a level just beyond another method's edge (a negative depth) can be inside a free sheet's gap. The screened hybrid's depths can be a few tenths of an eV too large, as its gap is mostly wider than G₀W₀'s and lacks spin–orbit coupling. A substrate or a dielectric would narrow the gap, and make donors and acceptors shallower. A carrier spreads over the cell if its mean weight on the outer half of the atoms is over 60% of that on all. A charge that is only such a carrier isn't counted, and a method that doesn't hold a charge has no value for its levels. A defect that is positive at mid-gap acts as a donor, and one that is negative as an acceptor, while a neutral one may still be a deep trap. There two charges are given where a level lies within 0.1 eV, and a neutral defect's spread carrier counts as given up. The screening length is 2π times the in-plane polarisability. One-electron levels are Kohn–Sham eigenvalues above that method's valence band, aligned by the far atoms with no charge correction. They're among the ten bands on either side of the last filled one, less those that spread over the cell. Without spin or spin–orbit coupling each holds two electrons. HSE06's solid reservoirs have r²SCAN+rVV10's cells, which are scaled to its own minimum unless they hold layers, chains or molecules. In a limit that is rich in one of the host's elements, the monolayer sets the other's, and no further compound is considered. A method in which the monolayer is unstable against its elements has no such limits. Heights count from the bent sheet, and nearest atoms are in Å from the defect's middle, with z along the normal. Moments are Hirshfeld's. A small v is a vacancy.", "notes": ["The functionals differ over magnetic metals, and HSE06 suits them least, so formation energies from metallic Ni are less sure, though the levels don't rest on that. In HSE06, r²SCAN+rVV10 and rev-vdW-DF2 that metal has 0.9, 0.7 and 0.6 μB, and a cohesion of 3.4, 4.8 and 4.9 eV an atom.", "In HSE06 neutral Ni_ad is metastable, since the same atoms are lower as another defect, which is described at the end. No barrier between them was calculated, and no other neutral value is of that form.", "Ni_ad(+2) fits the model of its charge poorly, so its correction is less sure.", "Ni_ad(-1) bends or strains the whole cell, so its energy depends on the cell's size.", "At the charge 0 the atoms ended as another defect than HSE06's, or didn't settle, in r²SCAN+rVV10, rev-vdW-DF2 and r²SCAN+rVV10 with spin–orbit coupling, so those values are left out.", "At the charge -1 the atoms ended as another defect than HSE06's, or didn't settle, in rev-vdW-DF2, so those values are left out.", "At the charge -2 the atoms ended as another defect than HSE06's, or didn't settle, in rev-vdW-DF2, so those values are left out.", "In the screened hybrid the charge -2 isn't listed as stable, since it's the lowest only at Fermi levels where the perfect sheet itself traps carriers, or within 0.05 eV of those."], "host_values": {"lattice_constants_Å": {"HSE06": [4.196, 4.51], "r²SCAN+rVV10": [4.168, 4.492], "rev-vdW-DF2": [4.267, 4.393]}, "bonds_in_HSE06_Å": {"Sn–Se": [2.69, 2.82]}, "band_gap_eV": {"HSE06": 1.6, "screened hybrid": 2.19, "r²SCAN+rVV10": 1.39, "rev-vdW-DF2": 1.01, "r²SCAN+rVV10 with spin–orbit coupling": 1.3, "G₀W₀ from r²SCAN, on HSE06's structure": 2.22}, "valence_band_from_the_vacuum_eV": {"HSE06": -4.77, "screened hybrid": -5.08, "r²SCAN+rVV10": -4.65, "rev-vdW-DF2": -4.53, "r²SCAN+rVV10 with spin–orbit coupling": -4.64}, "static_screening_length_in_r²SCAN+rVV10_Å": 116.7, "carriers_trapped_by_the_perfect_sheet": {"about": "In the same cells and methods, the sheet with no defect was searched for a pair of holes or of electrons that traps itself, from joined atoms and broken bonds, and in HSE06 for a single carrier, from a few distortions. A positive depth means that they are lower trapped than in the band, and a negative one that the state is metastable. No barrier to trapping was calculated, and none of this was checked against a measurement.", "states": [{"carriers": "two electrons", "structure_in_HSE06": "Of the host's atoms, these have drawn together: Se–Sn from 3.37 to 2.87 Å, Se–Sn from 3.37 to 2.95 Å and Sn–Sn from 4.20 to 3.13 Å. Of the host's atoms, these have drawn apart: Se–Sn from 2.82 to 3.43 Å (×2). The sheet bends by 0.4 Å across the cell.", "transition": "(0/-2)", "below_the_conduction_band_eV": {"HSE06": -0.22, "screened hybrid": 0.1, "r²SCAN+rVV10": -0.31}}]}, "formation_energy_eV_per_formula_unit": {"HSE06": -0.79, "r²SCAN+rVV10": -0.65, "rev-vdW-DF2": -0.69}}, "formation_energy_when_neutral_eV": {"caution": "Some of these results are doubtful; see the notes after them.", "from fcc Ni": {"HSE06": 1.04}, "notes_on_the_results": {"caution": ["At the charge 0 the same atoms were 0.2 eV lower as another defect, in HSE06, which isn't counted."]}}, "energy_released_as_the_free_neutral_atom_joins_the_sheet_eV": {"HSE06": 2.33}, "charge_with_the_Fermi_level_at_mid_gap": {"HSE06": "+1 or 0", "screened hybrid": "0"}, "charges_stable_within_the_gap": {"HSE06": [1, 0, -1], "screened hybrid": [2, 1, 0, -1]}, "charge_transition_levels": [{"transition": "(+2/+1)", "caution": "Some of these results are doubtful; see the notes after them.", "from_the_vacuum_eV": {"HSE06": -4.87, "screened hybrid": -4.73, "r²SCAN+rVV10": -4.65, "rev-vdW-DF2": -4.68, "r²SCAN+rVV10 with spin–orbit coupling": -4.65}, "above_the_valence_band_eV": {"HSE06": -0.09, "screened hybrid": 0.35, "r²SCAN+rVV10": 0.01, "rev-vdW-DF2": -0.14, "r²SCAN+rVV10 with spin–orbit coupling": -0.01}, "below_the_conduction_band_eV": {"HSE06": 1.69, "screened hybrid": 1.84, "r²SCAN+rVV10": 1.38, "rev-vdW-DF2": 1.15, "r²SCAN+rVV10 with spin–orbit coupling": 1.31}, "notes_on_the_results": {"caution": ["At the charge +1 the same atoms were 0.2 eV lower as another defect, in r²SCAN+rVV10's rough search, which isn't counted."]}}, {"transition": "(+1/0)", "caution": "Some of these results are doubtful; see the notes after them.", "from_the_vacuum_eV": {"HSE06": -4.01, "screened hybrid": -4.33}, "above_the_valence_band_eV": {"HSE06": 0.77, "screened hybrid": 0.75}, "below_the_conduction_band_eV": {"HSE06": 0.83, "screened hybrid": 1.44}, "notes_on_the_results": {"caution": ["At the charge +1 the same atoms were 0.2 eV lower as another defect, in r²SCAN+rVV10's rough search, which isn't counted. At the charge 0 the same atoms were 0.2 eV lower as another defect, in HSE06, which isn't counted."]}}, {"transition": "(0/-1)", "caution": "Some of these results are doubtful; see the notes after them.", "from_the_vacuum_eV": {"HSE06": -3.43, "screened hybrid": -3.41}, "above_the_valence_band_eV": {"HSE06": 1.35, "screened hybrid": 1.68}, "below_the_conduction_band_eV": {"HSE06": 0.25, "screened hybrid": 0.52}, "notes_on_the_results": {"caution": ["At the charge 0 the same atoms were 0.2 eV lower as another defect, in HSE06, which isn't counted. At the charge -1 the same atoms were 0.3 eV lower as another defect, in r²SCAN+rVV10's rough search, which isn't counted."]}}, {"transition": "(-1/-2)", "caution": "Some of these results are doubtful; see the notes after them.", "from_the_vacuum_eV": {"HSE06": -2.81, "screened hybrid": -2.98}, "above_the_valence_band_eV": {"HSE06": 1.96, "screened hybrid": 2.1}, "below_the_conduction_band_eV": {"HSE06": -0.36, "screened hybrid": 0.09}, "notes_on_the_results": {"caution": ["In HSE06 and the screened hybrid the perfect sheet's own level for trapped electrons is deeper than this one or within 0.2 eV of it, so in this step the defect holds them little better, if at all. At the charge -1 the same atoms were 0.3 eV lower as another defect, in r²SCAN+rVV10's rough search, which isn't counted. At the charge -2 the same atoms were 0.6 eV lower as another defect, in HSE06, which isn't counted."]}}], "agreement_of_the_methods": "HSE06 and screened hybrid agree on its charge at mid-gap, though a level lies close to there. From the vacuum, the 4 functionals' (+2/+1) levels span 0.22 eV, or 14% of HSE06's gap. From the vacuum, the 2 functionals' (+1/0) levels span 0.32 eV, or 20% of HSE06's gap. From the vacuum, the 2 functionals' (0/-1) levels span 0.02 eV, or 1% of HSE06's gap. From the vacuum, the 2 functionals' (-1/-2) levels span 0.17 eV, or 11% of HSE06's gap.", "states": [{"charge": 2, "method": "HSE06", "net_spin_μB": 0, "structure": "One Ni lies 0.23 Å beyond the sheet's outer plane of atoms, in a hollow, with 2 Se at 2.30 Å and 2 Sn at 2.47 Å. Of the host's atoms, these have drawn together: Se–Sn from 3.37 to 2.76 Å and Se–Sn from 3.37 to 2.77 Å. The sheet bends by 0.3 Å across the cell.", "Bader_charges_e": ["Ni +0.13"], "one_electron_levels_in_the_gap_eV": {"HSE06": ["1.11: empty, 41% on Sn, 40% on Se, 19% on Ni"], "r²SCAN+rVV10 with spin–orbit coupling": ["0.71 (×2): empty"]}, "charge_correction_eV": 1.7, "nearest_atoms": ["Ni 0.00 0.00 1.41", "Se 0.00 -2.29 1.26", "Se 0.00 2.26 0.97", "Sn -2.40 -0.12 0.85", "Sn 2.40 -0.12 0.85", "Sn 0.00 1.94 -1.77", "Se 2.16 0.06 -1.76", "Se -2.16 0.06 -1.76", "Sn 0.00 -2.62 -1.41"], "next_states_found": [{"higher_by_eV": {"HSE06": 0.08}, "net_spin_μB": 0, "structure": "One Ni lies 0.19 Å beyond the sheet's outer plane of atoms, in a hollow, with 2 Se at 2.29 Å and 2 Sn at 2.48 and 2.54 Å. Of the host's atoms, these have drawn together: Se–Sn from 3.37 to 2.68 Å (×2) and Se–Sn from 3.37 to 2.91 Å (×2). Of the host's atoms, these have drawn apart: Se–Sn from 2.82 to 3.39 Å (×2) and Se–Sn from 2.82 to 3.44 Å (×2). The sheet bends by 0.3 Å across the cell."}, {"higher_by_eV": {"HSE06": 0.23}, "net_spin_μB": 2, "structure": "One Ni lies 0.35 Å beyond the sheet's outer plane of atoms, with 2 Se at 2.34 Å and 2 Sn at 2.68 and 2.71 Å. Of the host's atoms, these have drawn together: Se–Sn from 3.37 to 2.74 Å (×2). Of the host's atoms, these have drawn apart: Se–Sn from 2.82 to 3.50 Å (×2)."}]}, {"charge": 1, "method": "HSE06", "net_spin_μB": 1, "structure": "One Ni lies 0.31 Å beyond the sheet's outer plane of atoms, with 2 Se at 2.35 Å and 2 Sn at 2.61 and 2.68 Å. Of the host's atoms, these have drawn together: Se–Sn from 3.37 to 2.81 Å (×2). Of the host's atoms, these have drawn apart: Se–Sn from 2.82 to 3.50 Å (×2).", "largest_moments_μB": ["Ni 0.76"], "Bader_charges_e": ["Ni +0.25"], "one_electron_levels_in_the_gap_eV": {"HSE06": ["1.41: down, empty, 54% on Sn, 30% on Se, 15% on Ni"], "r²SCAN+rVV10 with spin–orbit coupling": ["0.02: filled", "0.27: filled", "0.76: empty"]}, "charge_correction_eV": 0.43, "nearest_atoms": ["Ni 0.00 0.00 1.74", "Se 2.31 -0.07 1.30", "Se -2.31 -0.06 1.31", "Sn 0.00 2.56 1.24", "Sn 0.00 -2.64 1.30", "Se 0.00 -2.23 -1.34", "Sn -2.15 -0.36 -1.37", "Sn 2.14 -0.36 -1.38", "Se 0.00 2.35 -1.39"], "next_states_found": [{"higher_by_eV": {"HSE06": 0.07}, "net_spin_μB": 1, "structure": "One Ni lies 0.38 Å beyond the sheet's outer plane of atoms, in a hollow, with 2 Se at 2.36 and 2.38 Å and 2 Sn at 2.55 Å. Of the host's atoms, these have drawn together: Se–Sn from 3.37 to 2.94 Å and Se–Sn from 3.37 to 2.95 Å. Of the host's atoms, these have drawn apart: Se–Sn from 2.82 to 3.28 Å."}]}, {"charge": 0, "method": "HSE06", "net_spin_μB": 0, "structure": "One Ni lies 0.06 Å beyond the sheet's outer plane of atoms, in a hollow, with 2 Se at 2.27 Å and 2 Sn at 2.48 and 2.53 Å.", "Bader_charges_e": ["Ni -0.08"], "one_electron_levels_in_the_gap_eV": {"HSE06": ["0.13: filled, 41% on Sn, 36% on Se, 24% on Ni"]}, "nearest_atoms": ["Ni 0.00 0.00 1.61", "Se -2.26 0.16 1.52", "Se 2.26 0.17 1.50", "Sn 0.02 2.48 1.55", "Sn 0.01 -2.52 1.42", "Sn -2.05 -0.11 -1.17", "Sn 2.07 -0.11 -1.18", "Se 0.01 -2.09 -1.24", "Se 0.01 2.60 -1.14"], "next_states_found": [{"higher_by_eV": {"HSE06": 0.0}, "net_spin_μB": 0, "structure": "One Ni lies 1.38 Å from the sheet's middle plane, with 2 Se at 2.24 and 2.33 Å and 3 Sn at 2.50, 2.54 and 2.98 Å. Of the host's atoms, these have drawn apart: Se–Sn from 2.82 to 3.44 Å. The sheet bends by 0.2 Å across the cell."}, {"higher_by_eV": {"HSE06": 0.01}, "net_spin_μB": 0, "structure": "One Ni lies 1.33 Å from the sheet's middle plane, with 2 Se at 2.23 and 2.36 Å and 3 Sn at 2.54 (×2) and 2.65 Å. The sheet bends by 0.2 Å across the cell."}]}, {"charge": -1, "method": "HSE06", "net_spin_μB": 1, "structure": "One Se lies 1.68 Å outwards and 1.13 Å sideways from a site of Se, with 1 Ni at 2.29 Å and 2 Sn at 2.72 and 2.77 Å. From it, that site's other neighbours are 2 Sn at 4.29 and 4.61 Å. One Ni lies 0.57 Å sideways from a site of Se, with 1 Se at 2.29 Å and 3 Sn at 2.59, 2.63 and 2.73 Å. Around a taken site of Se, Sn–Sn has closed from 4.20 to 3.43 Å. Of the host's atoms, these have drawn together: Se–Sn from 3.37 to 2.82 Å, Se–Sn from 3.37 to 2.84 Å, Se–Sn from 3.37 to 2.87 Å, Se–Sn from 3.37 to 2.90 Å and Se–Sn from 3.37 to 2.91 Å, among others. Of the host's atoms, these have drawn apart: Se–Sn from 2.82 to 3.27 Å, Se–Sn from 2.82 to 3.41 Å and Se–Sn from 2.82 to 3.47 Å. The sheet bends by 0.5 Å across the cell.", "largest_moments_μB": ["Ni 0.95"], "Bader_charges_e": ["Se -0.86", "Ni -0.05"], "one_electron_levels_in_the_gap_eV": {"HSE06": ["0.12: up, filled, 50% on Sn, 44% on Se, 6% on Ni"]}, "charge_correction_eV": 0.48, "nearest_atoms": ["Se 0.71 -0.10 3.17", "Ni -0.71 0.10 1.39", "Sn -0.61 0.28 -1.22", "Sn -2.35 2.09 1.12", "Sn 2.18 2.03 2.33", "Sn -2.51 -1.92 1.02", "Sn 1.71 -2.44 2.08", "Se 1.80 2.37 -0.39", "Se 1.97 -1.94 -0.59", "Se 4.23 0.32 1.65", "Se -4.62 0.53 1.00", "Se -2.23 2.59 -1.50", "Se -2.58 -1.71 -1.64", "Se -0.58 -3.90 1.32"], "next_states_found": [{"higher_by_eV": {"HSE06": 0.28}, "net_spin_μB": 1, "structure": "One Ni lies 0.00 Å beyond the sheet's outer plane of atoms, with 2 Se at 2.25 and 2.31 Å and 3 Sn at 2.53, 2.57 and 2.88 Å. Of the host's atoms, these have drawn together: Sn–Sn from 4.20 to 3.17 Å. Of the host's atoms, these have drawn apart: Se–Sn from 2.82 to 3.65 Å and Se–Sn from 2.82 to 3.69 Å. The sheet bends by 0.4 Å across the cell."}]}, {"charge": -2, "method": "HSE06", "net_spin_μB": 0, "structure": "One Sn lies 0.35 Å outwards and 1.15 Å sideways from a site of Sn, with 3 Se at 2.73 and 2.98 (×2) Å and 1 Sn at 3.00 Å. From it, that site's other neighbours are 1 Se at 4.15 Å. One Ni lies 0.04 Å beyond the sheet's outer plane of atoms, with 2 Se at 2.26 and 2.28 Å and 3 Sn at 2.57, 2.59 and 2.73 Å. Of the host's atoms, these have drawn together: Se–Sn from 3.37 to 2.91 Å. Of the host's atoms, these have drawn apart: Se–Sn from 2.82 to 3.77 Å. The sheet bends by 0.5 Å across the cell.", "Bader_charges_e": ["Sn +0.55", "Ni -0.12"], "one_electron_levels_in_the_gap_eV": {"HSE06": ["0.88: filled, 67% on Sn, 27% on Se, 6% on Ni"], "r²SCAN+rVV10 with spin–orbit coupling": ["0.78 (×2): filled"]}, "charge_correction_eV": 1.78, "nearest_atoms": ["Sn 1.71 1.34 2.08", "Ni -1.71 -1.34 1.84", "Se 2.53 1.28 -0.52", "Se -3.91 -1.44 2.34", "Se 0.57 -1.38 1.63", "Sn -1.27 1.19 1.75", "Sn -1.43 -3.91 1.72", "Sn -3.26 -1.30 -0.40", "Se 0.74 4.02 1.24", "Se 4.97 -1.18 1.60", "Se 4.84 3.69 1.56", "Se -1.44 -3.46 -0.95", "Sn 0.62 -1.42 -1.03", "Sn 4.71 3.05 -1.01", "Sn 4.87 -1.26 -1.04", "Se -1.32 1.49 -0.93", "Sn 0.76 3.23 -1.35", "Sn 6.91 0.78 1.78"], "next_states_found": [{"higher_by_eV": {"HSE06": 0.51}, "net_spin_μB": 0, "structure": "One Ni lies 0.98 Å beyond the sheet's outer plane of atoms, in a hollow, with 1 Se at 2.23 Å and 2 Sn at 2.42 Å. Of the host's atoms, these have drawn together: Se–Sn from 3.37 to 2.90 Å (×2). Of the host's atoms, these have drawn apart: Se–Sn from 2.82 to 3.51 Å (×2). The sheet bends by 0.6 Å across the cell."}]}], "lowest_neutral_shapes_of_the_search": [{"method": "r²SCAN+rVV10, roughly, in the small cell", "above_the_lowest_eV": 0.0, "net_spin_μB": 0, "structure": "One Ni lies 1.31 Å from the sheet's middle plane, with 2 Se at 2.23 and 2.35 Å and 3 Sn at 2.52, 2.57 and 2.75 Å. Of the host's atoms, these have drawn together: Se–Sn from 3.36 to 2.97 Å. Of the host's atoms, these have drawn apart: Se–Sn from 2.81 to 3.48 Å. The sheet bends by 0.2 Å across the cell."}, {"method": "r²SCAN+rVV10, roughly, in the small cell", "above_the_lowest_eV": 0.03, "net_spin_μB": 0, "structure": "One Ni lies 0.02 Å beyond the sheet's outer plane of atoms, in a hollow, with 2 Se at 2.25 and 2.28 Å and 2 Sn at 2.48 and 2.55 Å. Of the host's atoms, these have drawn apart: Se–Sn from 2.81 to 3.31 Å and Se–Sn from 2.81 to 3.37 Å."}, {"method": "r²SCAN+rVV10, roughly, in the small cell", "above_the_lowest_eV": 0.74, "net_spin_μB": 0, "structure": "One Ni lies 0.95 Å beyond the sheet's outer plane of atoms, with 1 Se at 2.19 Å and 2 Sn at 2.45 Å."}, {"method": "r²SCAN+rVV10, roughly, in the small cell", "above_the_lowest_eV": 0.89, "net_spin_μB": 2, "structure": "One Ni lies 0.00 Å beyond the sheet's outer plane of atoms, in a hollow, with 2 Se at 2.33 and 2.36 Å and 3 Sn at 2.51, 2.65 and 2.73 Å. Of the host's atoms, these have drawn together: Se–Sn from 3.36 to 2.77 Å, Se–Sn from 3.36 to 2.87 Å (×2), Se–Sn from 3.36 to 2.92 Å and Se–Sn from 3.36 to 2.95 Å. Of the host's atoms, these have drawn apart: Se–Sn from 2.81 to 3.27 Å, Se–Sn from 2.81 to 3.29 Å, Se–Sn from 2.81 to 3.35 Å, Se–Sn from 2.81 to 3.38 Å and Se–Sn from 2.81 to 3.75 Å. The sheet bends by 0.2 Å across the cell."}], "the_same_neutral_atoms_as_another_defect": {"lower_by_eV": {"HSE06": 0.24}, "method": "HSE06", "net_spin_μB": 0, "structure": "One Ni lies 0.49 Å from the sheet's middle plane, in a hollow, with 3 Se at 2.38 (×2) and 2.40 Å and 4 Sn at 2.53, 2.64 and 2.84 (×2) Å."}, "run_times": ["r²SCAN+rVV10 single point in our DFT code (48 atoms): 23 s on 4 vCPUs (AMD EPYC).", "r²SCAN+rVV10 rough relaxations of the search, up to eight in turn, in our DFT code, 24 runs (49 atoms): 152 to 5,731 s each on 4 vCPUs (AMD EPYC 9755).", "relaxations with a learned potential, and not DFT (49 atoms): 8 s on one shared H100.", "relaxations with the learned potential PET-MAD, and not DFT (49 atoms): 167 s on 16 vCPUs (AMD EPYC).", "r²SCAN+rVV10 single point in our DFT code, 6 runs (100 to 101 atoms): 43 to 167 s each on 16 vCPUs (AMD EPYC, AMD EPYC 9755).", "r²SCAN+rVV10 relaxation in our DFT code, 16 runs (101 atoms): 182 to 993 s each on 16 vCPUs (AMD EPYC 9755, Intel Xeon 6975P-C, Intel Xeon Platinum 8488C).", "HSE06 single point in our DFT code (100 atoms): 12 s on one H200.", "HSE06 relaxation in our DFT code, 22 runs (101 atoms): 14 to 63 s each on one H100.", "r²SCAN+rVV10 search for a lower electronic state in our DFT code, 6 runs (101 atoms): 464 to 702 s each on 16 vCPUs (AMD EPYC 9755, Intel Xeon 6975P-C).", "HSE06 search for a lower electronic state in our DFT code, 7 runs (101 atoms): 51 to 90 s each on one H100.", "screened hybrid single point in our DFT code (100 atoms): 36 s on one H200.", "screened hybrid single point with a search for a lower electronic state in our DFT code, 5 runs (101 atoms): 51 to 187 s each on one H100.", "rev-vdW-DF2 single point in our DFT code (100 atoms): 33 s on 16 vCPUs (AMD EPYC).", "rev-vdW-DF2 relaxation with a search for a lower electronic state in our DFT code, 5 runs (101 atoms): 137 to 1,015 s each on 16 vCPUs (AMD EPYC 9755, Intel Xeon 6975P-C).", "r²SCAN+rVV10 spin–orbit single point in our DFT code (100 atoms): 15 s on one H200.", "r²SCAN+rVV10 spin–orbit single point with a search for a lower electronic state in our DFT code, 4 runs (101 atoms): 21 to 39 s each on one H100."]}